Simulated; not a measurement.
{"formula": "LaNiPdSn2", "space_group": "P4/nmm", "property": "relaxed structure and formation energy", "method": {"name": "r²SCAN", "program": "dft", "known_error": "On alloys and other crystals with few anions or none in our tests, it missed measured formation enthalpies by 0.05 eV per atom and volumes by 1.5% on average. Its competing phases and elements may have used any of our builds. Put on one zero, their energies agreed within 0.13 meV per atom in nine of ten, but about one magnetic run in fifty ended in another state."}, "notes": ["A learned potential took the relaxation's first steps, and DFT finished it. No distortion of lower symmetry was looked for, except any that an order of spins or orbitals brings, so the crystal may be unstable against one.", "The values with spin–orbit coupling rest on a further run, with no atom moved. All the others leave it out.", "The hull is built from a list of measured and predicted phases of these elements, in the same method. Most of those were relaxed by a learned potential and then loosely by DFT, which in a few left the potential's cell as it was.", "In our tests the cohesive energies of 22 transition metals missed by 0.4 eV per atom on average, and a compound carries its elements' errors in proportion.", "The states at the Fermi level are averaged over about 0.1 eV.", "A label such as Sn1 counts that element's sites, in the structure's order.", "r²SCAN puts grey tin, the reference for Sn, about 0.1 eV per atom too far below white tin, the metal (against the real difference in Mehl et al., arXiv:2010.07168). So a metal's formation energy can be about 0.1 eV too high for each Sn atom, as our fit to measured intermetallics also finds, with a wide scatter. That changes its energy above the hull only where elemental Sn is a competing phase."], "values": {"formation_energy_eV_per_atom": -0.704, "energy_above_hull_meV_per_atom": 30, "cohesive_energy_eV_per_atom": 4.54, "band_gap_eV": 0.0, "states_at_fermi_level_per_eV_per_atom": 0.6, "unenhanced_sommerfeld_coefficient_mJ_per_K2_per_mol_of_atoms": 1.42, "density_g_per_cm3": 8.31, "volume_Å3_per_atom": 21.64, "magnetic_order": "none", "formation_energy_with_spin_orbit_eV_per_atom": -0.703, "band_gap_with_spin_orbit_eV": 0.0, "states_at_fermi_level_with_spin_orbit_per_eV_per_atom": 0.6, "dimensions_of_bonding": 3, "is_polar": false, "nearest_neighbours_Å": {"Ni–Sn": 2.55, "Pd–Sn": 2.65, "La–Ni": 3.36}, "neighbours": {"La": "4 Ni at 3.36 Å, 9 Sn (4 at 3.45, 4 at 3.62 and 1 at 3.68 Å) and 4 Pd at 3.46 Å", "Ni": "4 Sn at 2.55 Å, 4 Ni at 3.19 Å and 4 La at 3.36 Å", "Pd": "5 Sn (1 at 2.65 and 4 at 2.70 Å) and 4 La at 3.46 Å", "Sn1": "4 Pd at 2.70 Å, 4 Sn at 3.19 Å and 4 La at 3.62 Å [distorted cuboctahedron]", "Sn2": "4 Ni at 2.55 Å, 1 Pd at 2.65 Å and 4 La at 3.45 Å [1 more La at 3.68 Å]"}, "lowest_mixture_of_other_formulas": [{"formula": "LaPd2Sn2", "space_group": "P4/nmm", "share_of_atoms": 0.5, "formation_energy_eV_per_atom": -0.861, "structure_is_by_analogy": true}, {"formula": "LaNi2Sn2", "space_group": "P2_1/m", "share_of_atoms": 0.5, "formation_energy_eV_per_atom": -0.578, "structure_is_from": "OQMD"}], "energy_above_that_mixture_meV_per_atom": 16}, "structure": {"origin_choice": 2, "cell": {"a": 4.51, "c": 10.638}, "sites": [["La", "2c", 0.25, 0.25, 0.2344], ["Ni", "2a", 0.75, 0.25, 0], ["Pd", "2c", 0.25, 0.25, 0.6393], ["Sn", "2b", 0.75, 0.25, 0.5], ["Sn", "2c", 0.25, 0.25, 0.8886]], "relaxed_in": "r²SCAN", "before_relaxation": {"source": "a calculated one from the Open Quantum Materials Database", "space_group": "P4/nmm", "origin_choice": 2, "cell": {"a": 4.545, "c": 10.656}, "sites": [["La", "2c", 0.25, 0.25, 0.2339], ["Ni", "2a", 0.75, 0.25, 0], ["Pd", "2c", 0.25, 0.25, 0.6398], ["Sn", "2b", 0.75, 0.25, 0.5], ["Sn", "2c", 0.25, 0.25, 0.8882]]}}, "notes_on_the_results": {"notes": ["The formation energy is relative to double hcp La, ferromagnetic fcc Ni, fcc Pd (ferromagnetic in r²SCAN, unlike the real metal; the moments lower that metal by about 10 meV per Pd atom) and grey Sn.", "The crystal lies 30 meV per atom above another structure of this formula, one built by analogy with a form of LaNiCuSn₂, in space group P4/nmm too but with its atoms arranged differently. That structure has a formation energy of −0.734 eV per atom and 21.3 Å³ per atom, and is listed with 10 atoms in its primitive cell. On its own mesh of k-points, that structure's gap is zero in r²SCAN.", "No lower state came from starting with parallel or opposed spins."]}, "run_times": {"relaxation_and_ground_state": ["The learned potential PET-OMat, first guess at the structure, which DFT may not use (10 atoms): 12 s on 4 vCPUs (AMD EPYC).", "r²SCAN single point, 8 runs: from 16 s (10 atoms, 144 k-points, light settings) to 44 s (20 atoms, 72 k-points, spin-polarised, light settings) on 4 vCPUs (Intel Xeon), summing to 3.9 min.", "r²SCAN single point, 2 runs (20 atoms, 72 k-points, spin-polarised, light settings): 10 to 31 s each on 16 vCPUs.", "r²SCAN relaxation (10 atoms, 192 k-points, 4 steps): 6 s on 16 vCPUs (AMD EPYC).", "r²SCAN single point with band energies (10 atoms, 196 k-points, bands at 121 k-points): 14 s on 16 vCPUs (Intel Xeon).", "r²SCAN single point with density of states (10 atoms, 147 k-points, 1,176-point k-mesh for the density of states): 6 s on 16 vCPUs (AMD EPYC).", "r²SCAN+SOC single point with density of states (10 atoms, 147 k-points, 1,176-point k-mesh for the density of states): 1.7 min on 16 vCPUs (Intel Xeon).", "Together these used 62 vCPU-minutes."]}}